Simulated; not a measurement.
{"formula": "CaIr4Bi12", "space_group": "Im-3", "property": "relaxed structure and formation energy", "method": {"name": "r²SCAN+rVV10", "program": "dft"}, "notes": ["A learned potential took the relaxation's first steps, and DFT finished it. No distortion of lower symmetry was looked for, except any that an order of spins or orbitals brings, so the crystal may be unstable against one.", "The hull is built from a list of measured and predicted phases of these elements, in the same method. Most of those were relaxed by a learned potential and then loosely by DFT, which in a few left the potential's cell as it was.", "In our tests the cohesive energies of 22 transition metals missed by 0.4 eV per atom on average, and a compound carries its elements' errors in proportion.", "Without spin–orbit coupling, which lowers free atoms of Tl, Pb, Bi and Po, the cohesive energy is too high.", "The states at the Fermi level are averaged over about 0.1 eV.", "The formation energy is relative to fcc Ca, fcc Ir and rhombohedral Bi.", "Our list of phases has no other structure of this formula, so none was compared."], "values": {"formation_energy_eV_per_atom": -0.138, "energy_above_hull_meV_per_atom": 21, "cohesive_energy_eV_per_atom": 3.85, "band_gap_eV": 0.0, "states_at_fermi_level_per_eV_per_atom": 0.27, "unenhanced_sommerfeld_coefficient_mJ_per_K2_per_mol_of_atoms": 0.63, "density_g_per_cm3": 11.88, "volume_Å3_per_atom": 27.28, "magnetic_order": "none", "formation_energy_with_spin_orbit_eV_per_atom": -0.069, "band_gap_with_spin_orbit_eV": 0.0, "states_at_fermi_level_with_spin_orbit_per_eV_per_atom": 0.25, "dimensions_of_bonding": 3, "is_polar": false, "nearest_neighbours_Å": {"Ir–Bi": 2.73, "Ca–Bi": 3.61}, "neighbours": {"Ca": "12 Bi at 3.61 Å [distorted icosahedron]", "Ir": "6 Bi at 2.73 Å [octahedron, angles 86 to 94°]", "Bi": "2 Ir at 2.73 Å (127° apart), 2 Bi at 3.07 and 3.22 Å and 1 Ca at 3.61 Å"}, "lowest_mixture_of_other_formulas": [{"formula": "IrBi3", "space_group": "Im-3", "share_of_atoms": 0.471, "formation_energy_eV_per_atom": -0.052, "structure_is_by_analogy": true}, {"formula": "IrBi2", "space_group": "P2_1/c", "share_of_atoms": 0.353, "formation_energy_eV_per_atom": -0.06, "structure_is_from": "the Materials Project"}, {"formula": "CaBi2", "space_group": "Cmcm", "share_of_atoms": 0.176, "formation_energy_eV_per_atom": -0.641, "structure_is_from": "the Materials Project"}], "energy_above_that_mixture_meV_per_atom": 21}, "structure": {"cell": {"a": 9.752}, "sites": [["Ca", "2a", 0, 0, 0], ["Ir", "8c", 0.25, 0.25, 0.25], ["Bi", "24g", 0, 0.1574, 0.335]], "relaxed_in": "r²SCAN+rVV10", "before_relaxation": {"source": "a calculated one from the Alexandria database", "space_group": "Im-3", "cell": {"a": 9.878}, "sites": [["Ca", "2a", 0, 0, 0], ["Ir", "8c", 0.25, 0.25, 0.25], ["Bi", "24g", 0, 0.1581, 0.3344]]}}, "notes_on_the_results": {"notes": ["The values with spin–orbit coupling rest on a further run, with no atom moved. All the others leave it out. In our tests on four compounds of Pb, formation energies lay 0.12 eV per atom below measured enthalpies on average without the coupling, and 0.03 below with it. The coupling's change in the states at the Fermi level is only rough, above all near a band's edge, since its tetrahedra aren't corrected for the bands' curvature.", "The relaxed crystal is itself among the listed phases, one from Alexandria.", "No moments survive from a start with parallel spins."], "on_the_method": {"known_error": "On compounds with a large volume per atom in our tests, it missed measured formation enthalpies by 0.06 eV per atom and volumes by 1.7% on average. Its competing phases and elements may have used any of our builds. Put on one zero, their energies agreed within 0.13 meV per atom in nine of ten, but about one magnetic run in fifty ended in another state."}}, "run_times": {"relaxation_and_ground_state": ["The learned potential PET-MAD, first guess at the structure, which DFT may not use (17 atoms): 16 s on 4 vCPUs (AMD EPYC).", "r²SCAN+rVV10 single point, 2 runs (17 atoms): 8 s (5×5×5 k-mesh, light settings) and 13 s (3×3×3 k-mesh, spin-polarised) on 4 vCPUs (AMD EPYC).", "r²SCAN+rVV10 single point, 2 runs (17 atoms): 9 s (6×6×6 k-mesh) and 10 s (5×5×5 k-mesh, spin-polarised, light settings) on 16 vCPUs (AMD EPYC).", "r²SCAN+rVV10 relaxation (17 atoms, 5×5×5 k-mesh, 5 steps): 8 s on 16 vCPUs (AMD EPYC).", "r²SCAN+rVV10 single point with band energies (17 atoms, 5×5×5 k-mesh, bands at 35 k-points): 9 s on 16 vCPUs (AMD EPYC).", "r²SCAN+rVV10 single point with density of states (17 atoms, 4×4×4 k-mesh, 8×8×8 k-mesh for the density of states): 12 s on 16 vCPUs (AMD EPYC).", "r²SCAN+rVV10+SOC single point with density of states (17 atoms, 4×4×4 k-mesh, 8×8×8 k-mesh for the density of states): 32 s on 16 vCPUs (AMD EPYC).", "Together these used 24 vCPU-minutes."]}}